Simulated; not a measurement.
{"formula": "CsBa2Co2F11", "space_group": "I-4m2", "property": "electric field gradients and quadrupole couplings", "method": {"name": "r²SCAN+U (U = 2.3 eV on Co)", "program": "dft", "known_error": "In our tests on 74 crystals, none a known magnet or with a U, 83 quadrupole couplings lay typically 10% from the measured ones, but small ones can be far off, and in four salts with nearly degenerate d orbitals Fe's Mössbauer splittings were mostly 1.6 to 3 times too large."}, "notes": ["The gradients are for atoms at rest. Vzz is the tensor's principal value of largest size. A coupling is the size of eQVzz/h, for the isotope's tabulated quadrupole moment Q (Stone, IAEA, INDC(NDS)-0833, 2021). A site's number counts its element's sites in the structure's order.", "The gradients are those of the magnetic state, whose order, uneven filling of the orbitals or slight distortion can give a site a gradient or an asymmetry that the structure's symmetry forbids. Where it makes a site's atoms differ, the largest is given. An NQR line leaves out the hyperfine field of that order, which would split it.", "The remaining notes are on the crystal's structure and ground state.", "In our tests on five chlorides and bromides, the gap in r²SCAN with a U was up to 1.5 eV too narrow. We have tested no fluoride, whose gap may be several eV too narrow.", "r²SCAN+U can choose the wrong magnetic order, or give one to a crystal that really has none.", "With a U, an order of the d orbitals can distort a crystal far more than it really does."], "caution": "The crystal's structure or ground state is in some doubt; see the notes after the results.", "structure": {"cell": {"a": 5.939, "c": 15.53}, "sites": [["Cs", "2a", 0, 0, 0], ["Ba", "2c", 0, 0.5, 0.25], ["Ba", "2d", 0, 0.5, 0.75], ["Co", "4e", 0, 0, 0.3762], ["F", "2b", 0, 0, 0.5], ["F", "4e", 0, 0, 0.2498], ["F", "16j", 0.2232, 0.2278, 0.3665]], "relaxed_in": "r²SCAN+U (U = 2.3 eV on Co)", "starting_structure": "a calculated one, made by putting other elements into a structure from the Materials Project or the Crystallography Open Database and relaxing it with the learned potential PET-OMat"}, "values": {"sites": {"Cs": {"Vzz_1e21_V_per_m2": -6.1, "asymmetry": 0.0, "isotope": "133Cs", "quadrupole_coupling_size_MHz": 0.506, "highest_NQR_line_MHz": 0.108}, "Ba1": {"Vzz_1e21_V_per_m2": -2.35, "asymmetry": 0.0, "isotope": "137Ba", "quadrupole_coupling_size_MHz": 13.4, "highest_NQR_line_MHz": 6.7}, "Ba2": {"Vzz_1e21_V_per_m2": -0.64, "asymmetry": 0.0, "isotope": "137Ba", "quadrupole_coupling_size_MHz": 3.68, "highest_NQR_line_MHz": 1.84}, "Co": {"Vzz_1e21_V_per_m2": 22.8, "asymmetry": 0.2, "Vzz_axis": "at right angles to c", "isotope": "59Co", "quadrupole_coupling_size_MHz": 232, "highest_NQR_line_MHz": 49.5}, "F1": {"Vzz_1e21_V_per_m2": 13.6, "asymmetry": 0.0}, "F2": {"Vzz_1e21_V_per_m2": 5.46, "asymmetry": 0.26}, "F3": {"Vzz_1e21_V_per_m2": 6.78, "asymmetry": 0.23}}}, "ground_state": {"method": "r²SCAN+U", "program": "dft", "energy_above_hull_meV_per_atom": 0, "magnetic_order": "antiferromagnetic"}, "notes_on_the_results": {"notes": ["By Löwdin's projections, Co's d orbitals hold 6.71 electrons, and dxy + dx²−y² − (dxz + dyz)/2 − dz² is +0.79, with z along the axis of Vzz. These counts move charge from anions to cations, so they compare only between sites with like neighbours, and to about 0.03 electron. A positive imbalance makes Vzz more positive, but uneven p orbitals, which aren't counted, often outweigh it.", "The remaining notes are on the crystal's structure and ground state.", "The crystal's structure is within 0.1 Å of space group I4/mmm.", "The crystal's relaxation began in space group I4/mmm with 16 atoms in the primitive cell, and didn't keep that symmetry.", "The electrons with a U may settle in several states, and this is the lowest that a search found in this cell."]}, "run_times": {"this_property": ["r²SCAN+U single point with electric field gradients (16 atoms, 147 k-points, spin-polarised): 59 s on 16 vCPUs (Intel Xeon).", "r²SCAN+U single point (16 atoms, 147 k-points, spin-polarised): 51 s on 16 vCPUs (Intel Xeon).", "Together these used 29 vCPU-minutes."]}}